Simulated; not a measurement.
{"formula": "Sr2AgZn7", "space_group": "P-4m2", "property": "plasma frequency and Fermi velocity", "method": {"name": "r²SCAN", "program": "The DFT code and BoltzTraP2 26.3.1", "known_error": "In our tests on 28 metals, its plasma frequencies missed the measured ones by 13% in the median and were mostly too high, most of all in the magnets Fe and FeSn, at 1.7 and 2.6 times the measured."}, "notes": ["BoltzTraP2 interpolated the bands from 1650 irreducible k-points. The sums over the Fermi surface are at 300 K, without spin–orbit coupling. The plasma frequency is Drude's, unscreened. All electrons are taken to have one mean free path λ, which isn't calculated. Correlations that make electrons heavier are left out."], "structure": {"cell": {"a": 4.382, "c": 10.637}, "sites": [["Sr", "2g", 0, 0.5, 0.2541], ["Ag", "1a", 0, 0, 0], ["Zn", "1b", 0.5, 0.5, 0], ["Zn", "1c", 0.5, 0.5, 0.5], ["Zn", "1d", 0, 0, 0.5], ["Zn", "2g", 0, 0.5, 0.6253], ["Zn", "2g", 0, 0.5, 0.8655]], "relaxed_in": "r²SCAN", "starting_structure": "a calculated one from the Alexandria database"}, "values": {"plasma_frequency_eV": 5.31, "rms_fermi_velocity_1e5_m_per_s": 6.62, "resistivity_times_mean_free_path_1e-16_ohm_m2": 12.5, "lowest_plasma_frequency_eV": 4.41, "highest_plasma_frequency_eV": 5.71, "resistivity_times_mean_free_path_along_best_axis_1e-16_ohm_m2": 10.4, "resistivity_times_mean_free_path_along_worst_axis_1e-16_ohm_m2": 20.8}, "ground_state": {"method": "r²SCAN", "program": "dft", "energy_above_hull_meV_per_atom": 38, "magnetic_order": "none"}, "notes_on_the_results": {"notes": ["The plasma frequency is 5.71 eV in the ab plane and 4.41 along c, with a root mean square of 5.31. On their own k-mesh, these sums have 0.50 states per eV and atom at the Fermi level.", "The resistivity times λ is 10.4 × 10⁻¹⁶ Ω m² in the ab plane and 20.8 along c, with a harmonic mean of 12.5."]}, "run_times": {"this_property": ["r²SCAN single point with band energies (10 atoms, 256 k-points, bands at 50 k-points): 26 s on 4 vCPUs (AMD EPYC).", "r²SCAN single point with band energies, 9 runs (10 atoms, 256 k-points): from 16 s (bands at 105 k-points) to 37 s (bands at 320 k-points) on 16 vCPUs (AMD EPYC), summing to 4.0 min.", "BoltzTraP2, band interpolation and Boltzmann transport, 5 runs (10 atoms): from 8 s (9 bands, 50 irreducible k-points) to 34 s (10 bands, 1,650 irreducible k-points) on 4 vCPUs (AMD EPYC), summing to 83 s.", "Together these used 71 vCPU-minutes."]}}